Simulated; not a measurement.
{"formula": "LaAuOTe", "space_group": "P4/nmm", "property": "band gap", "method": {"name": "HSE06, without phonons or spin–orbit coupling, but for the values that name the coupling", "program": "dft", "known_error": "In our tests on 150 semiconductors to which it gave 1 to 4 eV, HSE06 missed the measured gap by 0.3 eV on average, and was up to about 1 eV too narrow in ionic ones."}, "notes": ["The change that spin–orbit coupling makes to the gap is from HSE06 made self-consistent with it.", "In our tests on 16 gaps under 4 eV, HSE06 with the coupling was 0.2 eV narrower than measured on average, and it can be 1 eV narrower in an ionic crystal."], "structure": {"origin_choice": 2, "cell": {"a": 4.216, "c": 9.946}, "sites": [["La", "2c", 0.25, 0.25, 0.3818], ["Au", "2a", 0.75, 0.25, 0], ["O", "2b", 0.75, 0.25, 0.5], ["Te", "2c", 0.25, 0.25, 0.8004]], "relaxed_in": "r²SCAN", "starting_structure": "a calculated one from the Alexandria database"}, "values": {"band_gap_eV": 1.63, "gap_type": "direct", "valence_top_at": "Γ", "conduction_bottom_at": "Γ", "least_direct_gap_eV": 1.63, "band_gap_with_spin_orbit_eV": 1.42, "least_direct_gap_with_spin_orbit_eV": 1.42}, "ground_state": {"method": "r²SCAN", "program": "dft", "energy_above_hull_meV_per_atom": 105, "band_gap_eV": 1.22, "band_gap_with_spin_orbit_eV": 1.05, "magnetic_order": "none"}, "run_times": {"this_property": ["HSE06 single point with band energies (8 atoms, 147 k-points, bands at 8 k-points): 30 s on 16 vCPUs (Intel Xeon).", "HSE06 single point (8 atoms, 18 k-points): 8 s on 16 vCPUs (Intel Xeon).", "HSE06+SOC single point (8 atoms, 18 k-points): 15 s on 16 vCPUs (AMD EPYC).", "Together these used 14 vCPU-minutes."]}}